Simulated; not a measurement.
{"formula": "Mg30ZnFeO32", "space_group": "P4/mmm", "property": "band gap", "method": {"name": "HSE06, without phonons or spin–orbit coupling", "program": "dft", "known_error": "In our tests on 44 magnetic insulators of 3d metals, HSE06 missed the measured gap, mostly an edge of absorption, by 0.7 eV on average, and was usually too wide."}, "notes": ["Whether the gap is direct is left open, since the calculated cell is nearly 32 copies of a smaller one, whose bands it folds together.", "Excitations within a partly filled d shell can absorb light far below this gap.", "The remaining notes are on the crystal's structure and ground state.", "r²SCAN+U can choose the wrong magnetic order, or give one to a crystal that really has none."], "caution": "Some of these results are doubtful; see the notes after them.", "values": {"band_gap_eV": 3.73, "gap_type": null, "least_direct_gap_eV": null, "sizes_of_the_largest_moments_within_atomic_spheres_μB": {"Fe": 3.43}}, "structure": {"cell": {"a": 8.43, "c": 8.41}, "sites": [["Mg", "1a", 0, 0, 0], ["Mg", "1b", 0, 0, 0.5], ["Mg", "2e", 0, 0.5, 0.5], ["Mg", "2f", 0, 0.5, 0], ["Mg", "4j", 0.25, 0.25, 0], ["Mg", "4k", 0.2503, 0.2503, 0.5], ["Mg", "8s", 0.2499, 0, 0.2502], ["Mg", "8t", 0.2488, 0.5, 0.2501], ["Zn", "1c", 0.5, 0.5, 0], ["Fe", "1d", 0.5, 0.5, 0.5], ["O", "2g", 0, 0, 0.2496], ["O", "2h", 0.5, 0.5, 0.2528], ["O", "4i", 0, 0.5, 0.249], ["O", "4l", 0.2498, 0, 0], ["O", "4m", 0.2492, 0, 0.5], ["O", "4n", 0.2478, 0.5, 0], ["O", "4o", 0.2431, 0.5, 0.5], ["O", "8r", 0.2505, 0.2505, 0.2498]], "relaxed_in": "r²SCAN+U (U = 2.5 eV on Fe)", "starting_structure": "a calculated one from the Materials Project"}, "ground_state": {"method": "r²SCAN+U", "program": "dft", "energy_above_hull_meV_per_atom": 5, "band_gap_eV": 3.36, "magnetic_order": "ferromagnetic", "kind_of_order_is_decided_in_this_method": false}, "notes_on_the_results": {"notes": ["Those differ slightly, which adds to the error of any difference between the runs, and can by itself fail a check.", "The remaining notes are on the crystal's structure and ground state.", "The lowest calculated mixture of competing phases rests on the fitted energy of Fe, with which that metal's compounds are usually off by 0.1 eV for each of its atoms, and seldom by over 0.3. Alloys and other metal-rich compounds of Fe are left out in r²SCAN+U, and one of them might lower the mixture.", "The magnetic order is undecided, since the lowest states are too close to rank with confidence. The spins lie 8.4 Å or more apart and hardly couple, so they would be paramagnetic at all but the lowest temperatures."]}, "run_times": {"this_property": ["HSE06 single point with band energies, 2 runs (64 atoms, 8 k-points, bands at 3 k-points, spin-polarised): 80 s to 2.1 min each on 32 vCPUs (Intel Xeon).", "PBEsol+U single point (64 atoms, 4 k-points, spin-polarised): 61 s on 4 vCPUs (Intel Xeon).", "PBEsol+U search for the lowest filling of the orbitals (64 atoms, 4 k-points, spin-polarised, light settings): 3.5 min on 4 vCPUs (Intel Xeon).", "PBEsol+U single point (64 atoms, 4 k-points, spin-polarised): 31 s on 4 vCPUs (Intel Xeon).", "Together these used 2.1 vCPU-hours."]}}